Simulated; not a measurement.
{"formula": "Ta3S2", "space_group": "Aem2", "property": "dilute substitutional solute", "of": {"solute": "B", "on_the_site_of": "S"}, "method": {"name": "r²SCAN supercell, relaxed in a fixed cell and corrected for its strain", "program": "dft", "known_error": "In pure non-magnetic metals, plain r²SCAN missed 22 measured heats of solution by 0.13 eV on average and up to 0.5, 32 changes of volume by 0.6 Å³ and up to 3.8, with transition metals' the worst, and 18 bindings with a vacancy by 0.07 eV and up to 0.2, and all three heats at saturation were 0.3 to 0.7 eV too high; no compound was checked."}, "notes": ["One atom of B took the place of one of S in a supercell of 60 atoms that repeats every 9.4 Å, and the atoms were relaxed in the fixed cell. Each of two unlike sites was calculated.", "An element's sites are numbered in the order in which the structure lists them.", "The values leave out spin–orbit coupling."], "caution": "Some of these results are doubtful; see the notes after them.", "values": {"replaces": "S", "site": ["S", "8d", 0.4155, 0.1172, 0.3749], "heat_of_solution_from_its_element_eV": 1.89, "chemical_potential_of_the_replaced_atom_for_that_heat_from_its_element_eV": -2.18, "heat_of_solution_at_saturation_eV": 3.72, "change_of_volume_Å3_per_solute_atom": -3.0}, "structure": {"cell": {"a": 7.497, "b": 17.327, "c": 5.645}, "sites": [["Ta", "4c", 0.0055, 0.25, 0], ["Ta", "4c", 0.3423, 0.25, 0.2669], ["Ta", "8d", 0.1045, 0.1082, 0.2517], ["Ta", "8d", 0.2802, 0.1669, 0.7445], ["S", "8d", 0.1717, 0.0412, 0.8773], ["S", "8d", 0.4155, 0.1172, 0.3749]], "relaxed_in": "r²SCAN", "starting_structure": "a measured one from the Crystallography Open Database"}, "ground_state": {"method": "r²SCAN", "program": "dft", "energy_above_hull_meV_per_atom": 0, "magnetic_order": "none"}, "notes_on_the_results": {"notes": ["Its heat of solution on S2 is 1.89 eV, counted from α-rhombohedral B (space group R-3m). That is for the growth of the host that favours the solute most, with a chemical potential, counted from the element at 0 K, of −2.18 eV for S, in equilibrium with solid Ta₆S from the Materials Project. The heat would be 2.05 eV on S1. At saturation the heat on S2 is 3.72 eV, with chemical potentials, counted from the elements at 0 K, of −1.60 eV for B and −1.95 eV for S, in equilibrium with solid Ta₃B₂ from the Materials Project. The higher the heat at saturation, the less dissolves there. The other elements' sites weren't calculated, and may be cheaper.", "With the B on S2, relaxing moves the nearest atoms: 4 Ta by between 0.07 Å inwards and 0.06 Å outwards. The B ends 0.45 Å off the site, and as nearest neighbours has 4 Ta at 2.14 to 2.62 Å. By the cell's stress and the host's bulk modulus, each atom of B would shrink the crystal by 3.0 Å³, or 17% of a mean atom's volume. This state has no moments, and no run started with one on the solute.", "On S1 the B would change the volume by −0.2 Å³, ends 0.59 Å off the site, and has 3 Ta at 2.10 to 2.17 Å.", "No site between the atoms was calculated. Each cell was relaxed again after the B had been pushed 0.3 Å off its place, so that no symmetry could hold it. That gained no more than 0.02 eV. A lower form may still have been missed. Zero-point motion and the entropy of vibrations are left out.", "Only the neutral solute was calculated. The host's bands only touch or overlap slightly, so the real crystal may have a gap, and a charged solute may then cost less.", "The remaining notes are on the crystal's structure and ground state.", "The ground state's bands, in r²SCAN, touch or overlap only slightly, and that functional can close a real gap."]}, "run_times": {"this_property": ["Choice of a supercell: 2 s on 16 vCPUs (AMD EPYC).", "r²SCAN single point, 7 runs: from 78 s (20 atoms, 432 k-points) to 5.7 min (60 atoms, 144 k-points) on 16 vCPUs (AMD EPYC), summing to 17 min.", "r²SCAN relaxation in a fixed cell, 6 runs (60 atoms, 18 k-points): from 59 s (5 steps) to 1.9 min (9 steps) on 16 vCPUs (AMD EPYC), summing to 8.4 min.", "Together these used 6.8 vCPU-hours.", "Its runs, timed or not, include those on the perfect crystal, but not any shared ones behind its elements' energies and its competing phases."]}}